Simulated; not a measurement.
{"series": "Al in place of Zn at the dislocations of ZnTe", "what_changes": "the dislocation", "about": "These values are gathered from the members' own records, and the series may have further members that aren't given here. A pair of members is compared in the methods that have both. The methods disagree on it if two put it in opposite orders, each by more than any stated margin, and it's otherwise too close to tell if one is within that margin. Signs are counted likewise. A percentage is null where the mean size is within the margin. Agreement between methods doesn't show that they're right.", "quantities": [{"quantity": "the binding energy at the best place found, with the Fermi level at mid-gap unless a note says otherwise, in eV (positive for attraction)", "methods_and_checks": ["Plane-wave PAW DFT, on periodic arrays of dislocations 1 to 4 nm apart. r²SCAN relaxed the structures, and the other methods are single points. This kind of calculation missed its small check against measurements. In Si, r²SCAN binds neutral O 44% and neutral B 90% more strongly than measured, and neutral Au 53% more weakly, though measurements average over sites. A weaker check of sites, mostly against images of nitride alloys, passed with 9 of 10: in eight cases in GaN, AlN and diamond (four from one experiment) r²SCAN puts the solute on the observed side of the core, as its size alone would, and in GaN it picks the dislocation that gathers more Al, but not the one that gathers more Mg. Binding energies in other hosts, and the charge levels, are unchecked."], "members": [{"member": "30° Shockley partial (Te core)", "note": "Its charge is +1 at the core and +1 in the perfect crystal. Its record lists doubts."}, {"member": "30° Shockley partial (Zn core)", "note": "Its charge is −1 at the core and +1 in the perfect crystal. Its record lists doubts.", "r²SCAN": 0.48, "HSE06": 0.31, "dielectric-dependent r²SCAN hybrid": 0.44}, {"member": "perfect screw dislocation (glide set)", "note": "Its charge is +1 at the core and +1 in the perfect crystal. Its record lists doubts.", "r²SCAN": 0.26, "HSE06": 0.27, "dielectric-dependent r²SCAN hybrid": 0.28}]}]}